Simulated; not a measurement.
{"formula": "LaRh2IrAl4", "space_group": "R-3m", "property": "plasma frequency and Fermi velocity", "method": {"name": "r²SCAN", "program": "The DFT code and BoltzTraP2 26.3.1", "known_error": "In our tests on 28 metals, its plasma frequencies missed the measured ones by 13% in the median and were mostly too high, most of all in the magnets Fe and FeSn, at 1.7 and 2.6 times the measured."}, "notes": ["BoltzTraP2 interpolated the bands from 438 irreducible k-points. The sums over the Fermi surface are at 300 K, without spin–orbit coupling. The plasma frequency is Drude's, unscreened. All electrons are taken to have one mean free path λ, which isn't calculated. Correlations that make electrons heavier are left out."], "structure": {"cell": {"a": 4.197, "c": 27.541}, "sites": [["La", "3a", 0, 0, 0], ["Rh", "6c", 0, 0, 0.2302], ["Ir", "3b", 0, 0, 0.5], ["Al", "6c", 0, 0, 0.1341], ["Al", "6c", 0, 0, 0.4095]], "relaxed_in": "r²SCAN", "starting_structure": "a calculated one from the Alexandria database"}, "values": {"plasma_frequency_eV": 4.02, "rms_fermi_velocity_1e5_m_per_s": 5.59, "resistivity_times_mean_free_path_1e-16_ohm_m2": 18.6, "lowest_plasma_frequency_eV": 1.97, "highest_plasma_frequency_eV": 4.73, "resistivity_times_mean_free_path_along_best_axis_1e-16_ohm_m2": 13.7, "resistivity_times_mean_free_path_along_worst_axis_1e-16_ohm_m2": 66.7}, "ground_state": {"method": "r²SCAN", "program": "dft", "energy_above_hull_meV_per_atom": 98, "magnetic_order": "none"}, "notes_on_the_results": {"notes": ["The plasma frequency is 4.73 eV in the ab plane and 1.97 along c, with a root mean square of 4.02. On their own k-mesh, these sums have 0.35 states per eV and atom at the Fermi level.", "The resistivity times λ is 13.7 × 10⁻¹⁶ Ω m² in the ab plane and 66.7 along c, with a harmonic mean of 18.6."]}, "run_times": {"this_property": ["r²SCAN single point with band energies (8 atoms, 392 k-points, bands at 66 k-points): 14 s on 4 vCPUs (AMD EPYC).", "r²SCAN single point with band energies, 4 runs (8 atoms, 392 k-points): from 8 s (bands at 169 k-points) to 19 s (bands at 320 k-points) on 16 vCPUs (Intel Xeon), summing to 49 s.", "BoltzTraP2, band interpolation and Boltzmann transport, 3 runs (8 atoms, 5 bands): from 4 s (66 irreducible k-points) to 6 s (438 irreducible k-points) on 4 vCPUs (AMD EPYC), summing to 15 s.", "Together these used 15 vCPU-minutes."]}}